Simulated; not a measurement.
{"formula": "TlAlCl4", "space_group": "Pnma", "property": "Bader charges", "method": {"name": "r²SCAN+rVV10, with Bader's analysis of the density", "program": "our DFT code", "known_error": "In our tests on over 100 crystals, our DFT code's and VASP's mean charges of an element differed by 0.01 e in the median, and by about 0.3 e at most, in perchlorates, where our DFT code's match a calculation with all the electrons."}, "notes": ["A Bader charge is not an oxidation state: in a salt it's usually smaller, and in an alloy it also counts how the atoms share the space.", "Our own script averages the atoms' charges, and gives any maximum of the density on a bond between two like atoms of a non-metal or metalloid to those atoms.", "The values leave out spin–orbit coupling.", "The remaining notes are on the crystal's structure and ground state.", "Without spin–orbit coupling, the gap in r²SCAN+rVV10 of a halide of Tl or Pb is typically about 10% too narrow.", "With spin–orbit coupling a gap in r²SCAN+rVV10 is usually too narrow, so it needn't be nearer the real one than the gap without."], "structure": {"cell": {"a": 10.573, "b": 6.932, "c": 9.211}, "sites": [["Tl", "4c", 0.1912, 0.25, 0.2069], ["Al", "4c", 0.0665, 0.25, 0.6878], ["Cl", "4c", 0.2368, 0.25, 0.5617], ["Cl", "4c", 0.3998, 0.25, 0.9435], ["Cl", "8d", 0.0689, 0.0009, 0.826]], "relaxed_in": "r²SCAN+rVV10", "starting_structure": "a calculated one from the Materials Project"}, "values": {"mean_charges_e": {"Tl": 0.82, "Al": 2.46, "Cl": -0.82}, "mean_basin_volumes_Å3": {"Tl": 32.7, "Al": 4.5, "Cl": 32.9}}, "ground_state": {"method": "r²SCAN+rVV10", "program": "our DFT code", "energy_above_hull_meV_per_atom": 0, "magnetic_order": "none"}, "run_times": {"this_property": ["Our DFT code, r²SCAN+rVV10 single point with Bader charges (24 atoms, 60 k-points): 15 s on 16 vCPUs (AMD EPYC)."]}}